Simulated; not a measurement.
{"formula": "Zr3TaCo8", "space_group": "R3m", "property": "Bader charges", "method": {"name": "r²SCAN, with Bader's analysis of the density", "program": "our DFT code", "known_error": "In our tests on over 100 crystals, our DFT code's and VASP's mean charges of an element differed by 0.01 e in the median, and by about 0.3 e at most, in perchlorates, where our DFT code's match a calculation with all the electrons."}, "notes": ["Sites are numbered by element in the order of the structure's list, and are given only where an element's atoms differ by 0.05 e or more.", "A Bader charge is not an oxidation state: in a salt it's usually smaller, and in an alloy it also counts how the atoms share the space.", "Our own script averages the atoms' charges, and gives any maximum of the density on a bond between two like atoms of a non-metal or metalloid to those atoms.", "Electrons between the atoms, as in an electride, count as an atom's unless the density has a maximum there.", "The values leave out spin–orbit coupling.", "The remaining notes are on the crystal's structure and ground state.", "r²SCAN puts the magnetic metals Cr, Fe and Co too low in energy beside many of their compounds, so one that has been made can seem unstable, most of all where that element is among its competing phases.", "r²SCAN can give a metal moments that are too large, or that the real one lacks, and can choose the wrong order."], "values": {"mean_charges_e": {"Zr": 1.43, "Ta": 0.81, "Co": -0.64}, "charges_of_unlike_sites_e": {"Co1": -0.57, "Co2": -0.7, "Co3": -0.62, "Co4": -0.65}, "mean_basin_volumes_Å3": {"Zr": 13.4, "Ta": 15.7, "Co": 13.5}}, "structure": {"cell": {"a": 4.877, "c": 23.876}, "sites": [["Zr", "3a", 0, 0, 0], ["Zr", "3a", 0, 0, 0.1266], ["Zr", "3a", 0, 0, 0.5047], ["Ta", "3a", 0, 0, 0.6292], ["Co", "3a", 0, 0, 0.3142], ["Co", "3a", 0, 0, 0.8145], ["Co", "9b", 0.1662, 0.8338, 0.8987], ["Co", "9b", 0.1673, 0.8327, 0.397]], "relaxed_in": "r²SCAN", "starting_structure": "a calculated one, made by putting other elements into a structure from the Materials Project or the Crystallography Open Database and relaxing it with the learned potential PET-OMat"}, "ground_state": {"method": "r²SCAN", "program": "our DFT code", "energy_above_hull_meV_per_atom": 66, "magnetic_order": "ferromagnetic"}, "run_times": {"this_property": ["Our DFT code, r²SCAN single point with Bader charges (12 atoms, 784 k-points, spin-polarised): 92 s on 16 vCPUs (AMD EPYC)."]}}